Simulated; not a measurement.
{"formula": "SrMg8Zn4", "space_group": "I4/mmm", "property": "plasma frequency and Fermi velocity", "method": {"name": "r²SCAN", "program": "The DFT code and BoltzTraP2 26.3.1", "known_error": "In our tests on 28 metals, its plasma frequencies missed the measured ones by 13% in the median and were mostly too high, most of all in the magnets Fe and FeSn, at 1.7 and 2.6 times the measured."}, "notes": ["BoltzTraP2 interpolated the bands from 1292 irreducible k-points. The sums over the Fermi surface are at 300 K, without spin–orbit coupling. The plasma frequency is Drude's, unscreened. All electrons are taken to have one mean free path λ, which isn't calculated. Correlations that make electrons heavier are left out."], "structure": {"cell": {"a": 9.88, "c": 5.527}, "sites": [["Sr", "2a", 0, 0, 0], ["Mg", "8i", 0.3496, 0, 0], ["Mg", "8j", 0.282, 0.5, 0], ["Zn", "8f", 0.25, 0.25, 0.25]], "relaxed_in": "r²SCAN", "starting_structure": "a calculated one from the Alexandria database"}, "values": {"plasma_frequency_eV": 5.04, "rms_fermi_velocity_1e5_m_per_s": 7.52, "resistivity_times_mean_free_path_1e-16_ohm_m2": 15.7, "lowest_plasma_frequency_eV": 4.6, "highest_plasma_frequency_eV": 5.83, "resistivity_times_mean_free_path_along_best_axis_1e-16_ohm_m2": 12.7, "resistivity_times_mean_free_path_along_worst_axis_1e-16_ohm_m2": 17.8}, "ground_state": {"method": "r²SCAN", "program": "dft", "energy_above_hull_meV_per_atom": 5, "magnetic_order": "none"}, "notes_on_the_results": {"notes": ["The plasma frequency is 4.60 eV in the ab plane and 5.83 along c, with a root mean square of 5.04. On their own k-mesh, these sums have 0.36 states per eV and atom at the Fermi level.", "The resistivity times λ is 17.8 × 10⁻¹⁶ Ω m² in the ab plane and 12.7 along c, with a harmonic mean of 15.7."]}, "run_times": {"this_property": ["r²SCAN single point with band energies (13 atoms, 160 k-points, bands at 42 k-points): 26 s on 4 vCPUs (AMD EPYC).", "r²SCAN single point with band energies, 8 runs (13 atoms, 160 k-points): from 10 s (bands at 84 k-points) to 54 s (bands at 1,292 k-points) on 16 vCPUs (AMD EPYC), summing to 3.4 min.", "BoltzTraP2, band interpolation and Boltzmann transport, 5 runs (13 atoms, 6 bands): from 6 s (42 irreducible k-points) to 18 s (1,292 irreducible k-points) on 4 vCPUs, summing to 56 s.", "Together these used 60 vCPU-minutes."]}}